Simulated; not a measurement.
{"step": "MoH2Cp2* + H* → MoHCp2* + H2*", "abbreviations": {"Cp": "cyclopentadienyl, C5H5"}, "face": "Mo(321)", "about": "Part of a network of reactions for the thermal atomic layer deposition of Mo on itself. The slab was cut from the crystal at rev-vdW-DF2's lattice (a = 3.149 Å), and is 8.2 Å thick, with its lowest 45% of atoms held. It has narrow (110) terraces, between close-packed steps. In rev-vdW-DF2's tests of this slab with Cl, CO and an adatom, a finer k-mesh than the energies' moved an energy of adsorption by up to 0.02 eV (0.9%), a wider cell (where the site was the same) by 0.010 eV (0.5%), and more held layers by 0.007 eV (0.4%), where the percentages are of those energies' mean size.", "method": "Plane-wave PAW DFT in our DFT code. rev-vdW-DF2 made the structures and vibrations, from starts that learned potentials proposed, and r²SCAN+rVV10, optB88-vdW and RPBE are single points on those structures. optB88-vdW is close kin to rev-vdW-DF2, so their agreement shows little, and RPBE has no dispersion, so it binds large fragments too weakly. A star marks what is adsorbed. Each fragment is alone in its cell on a clean face, where a film that grows is crowded and rough. Energies are electronic, with no zero-point energy unless they say so. The slab is Mo99, with its lowest 45 atoms held, in a cell of 1.67 nm² by 25 Å, with a dipole correction. Its k-mesh is 2×2 shifted for structures and 2×2 shifted for energies, which are extrapolated from a Gaussian smearing of 0.2 eV. Each energy had a search for lower electronic states. rev-vdW-DF2's also tested for a magnet, and the other methods have spin only where it found one. Reactants and products are each at their lowest found, and apart, from runs that aren't among those timed here. For a metal complex that any cycle doses, a whole silane, H2, O2, O3 and N2O, that is only among the forms in which it lands from the gas.", "search": "The learned potential PET-MAD began 36 scans and 80 guesses with the bonds half made, and refined the lowest.", "known_errors": ["Against 9 binding energies of H, O and small molecules on Ru, Rh and Ir, derived from measurements, the mean absolute error was 0.33 eV (29% of the mean size) in rev-vdW-DF2, 0.49 (43%) in r²SCAN+rVV10, 0.33 (29%) in optB88-vdW and 0.29 (25%) in RPBE. In rev-vdW-DF2, all of them were too strong. RPBE's error is mostly that of NH₃ and two alkanes, which it binds too weakly or not at all. In rev-vdW-DF2, 7 differences between them of over 0.2 eV (0.61 on average) were 25% off, and 100% had the right sign. So rev-vdW-DF2 missed our pass mark (0.2 eV and 25%, with differences under 50% off and 85% right in sign). Trends between faces are barely tested. No measured case had a halogen, a precursor or a large ligand, or was on Mo or a compound.", "In all 26 whole reactions that were checked against tabulated enthalpies (of metal halides, carbonyls and RuO₄), all four methods put the way from the gaseous precursor to the film too far uphill, by a mean 1.6 to 1.9 eV a molecule (47% to 57% of the mean size). Their spread doesn't show this error, and how it's shared among the steps is unknown.", "A random 162 steps were searched again on PET-MAD alone, about three times as hard and from another seed. In rev-vdW-DF2 its top was over 0.1 eV lower (about 14% of a typical barrier) in 24, and that much higher in 11. Only 10 of the lower ones were converged saddles that lead to the products, and those were at most 0.5 eV lower.", "As a test of the program alone, VASP made r²SCAN+rVV10 single points on the same structures for 1099 steps of smaller fragments without spin. Its barriers differed from our DFT code's by a mean 0.004 eV (0.6% of their mean size), and by at most 0.03."], "outcome": "Its barrier is unknown, which doesn't show that the step is slow. The search with the potential found no path from these reactants to these products.", "reaction_energy_eV": {"rev-vdW-DF2": -0.02, "r²SCAN+rVV10": -0.01, "optB88-vdW": 0.1, "RPBE": 0.27, "range": "0.29 eV, of values near zero (0.12 eV without RPBE)", "signs": "too near zero to tell"}, "notes": ["Whatever has over nine atoms other than H is in a wider cell than the rest. Each energy is taken against its own cell's clean slab."], "doubts": ["Some of these results are doubtful; see the notes after them."], "notes_on_the_results": {"doubts": ["MoH2Cp2* has a ring that lies on the slab, and holds its Mo by only one carbon, so it's well on the way to splitting.", "MoHCp2* has a ring that lies on the slab, and holds its Mo by only one carbon, so it's well on the way to splitting."]}, "run_times": ["a search for a fragment's poses with the learned potential PET-MAD (122 atoms): 1,407 s on 16 vCPUs (AMD EPYC).", "a search for a step's saddles with the learned potential PET-MAD (123 atoms): 5,415 s on 16 vCPUs (AMD EPYC)."]}